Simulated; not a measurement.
{"formula": "Cd2Sn2AsP3", "space_group": "C2", "property": "Pockels effect", "method": {"name": "r²SCAN perturbation theory for χ⁽²⁾, the Raman tensors and the Born charges, and r²SCAN+rVV10 finite displacements for the vibrations at Γ, in a clamped cell at 0 K and at low optical frequency", "program": "The DFT code, with our own scripts for combining those by Veithen, Gonze and Ghosez's formula", "known_error": "The error of these figures isn't known, since our tests against measurement counted no such run."}, "notes": ["The values leave out spin–orbit coupling."], "caution": "Some of these results are doubtful; see the notes after them.", "structure": {"cell": {"a": 13.078, "b": 5.941, "c": 5.977, "beta": 116.98}, "sites": [["Cd", "4c", 0.1296, 0, 0.87], ["Sn", "4c", 0.1257, 0.5111, 0.3787], ["As", "2a", 0, 0.2562, 0], ["P", "2b", 0, 0.7509, 0.5], ["P", "4c", 0.2504, 0.2594, 0.7409]], "relaxed_in": "r²SCAN+rVV10", "starting_structure": "a calculated one from the Open Quantum Materials Database"}, "values": {"largest_r_pm_per_V": null, "largest_n3r_pm_per_V": null, "largest_n3r_over_the_permittivity_along_the_field_pm_per_V": null}, "ground_state": {"method": "r²SCAN+rVV10", "program": "dft", "energy_above_hull_meV_per_atom": 2, "magnetic_order": "none"}, "notes_on_the_results": {"notes": ["This run failed a check, so its figures are only in these notes, as calculated, and aren't given as values. In r²SCAN+rVV10 the least direct gap is only 0.60 eV, which is too small for us to rely on a response of third order.", "The electrons' response keeps r²SCAN's own gap, which is about 0.6 eV on its k-mesh, though a mesh can miss the band edges. The cell is clamped, as above its acoustic resonances, so the part that a piezoelectric strain adds is left out.", "r in pm/V, with its electrons' and its ions' parts in brackets, and x along a, y along b and z normal to both: r₆₁ = −3.55 (−4.25, +0.70), r₁₂ = −3.53 (−4.17, +0.64), r₃₂ = +3.37 (+4.00, −0.63), r₄₃ = +3.36 (+4.07, −0.71), r₄₁ = +2.91 (+3.28, −0.37), r₅₂ = +2.68 (+3.12, −0.44), and the other independent entries are smaller.", "The largest coefficient for any polarisation of the light and direction of the field is 5.28 pm/V, for light polarised at θ = 73° from z and φ = 142° from x, and a field at θ = 77° from z and φ = 144° from x. The clamped permittivity along that field is 14.1.", "Of that coefficient, taken as positive, the electrons give +6.22 pm/V and the ions −0.94. The ions' largest parts come from the vibrations at 300 cm⁻¹ (−0.40 pm/V, with its kinetic energy 91% on P), 342 cm⁻¹ (−0.23 pm/V, with 86% on P and 13% on Sn) and 216 cm⁻¹ (+0.21 pm/V, with 67% on As and 27% on Sn).", "The electrons' refractive index n at low frequency is 3.343 for light polarised at θ = 25° from z and φ = 180° from x; 3.346 along b; 3.411 at θ = 65° from z and φ = 0° from x (x lies along a, and z is normal to a and b). A field E changes the refractive index n by −n³rE/2.", "The product n³r reaches 201 pm/V, for about the same light and field as r.", "The ratio of n³r to the clamped permittivity along the field reaches 14.3 pm/V, for about the same light and field as r.", "The k-points, the basis and the real-space grids leave an error of up to about 21% of the largest entry of χ⁽²⁾ or of the Raman tensors. That is the program's own bound, whose part from the k-points was 2 to 25 times the true error in our tests.", "The remaining notes are on the crystal's structure and ground state.", "At its size, the gap in r²SCAN+rVV10 is typically 20 to 40% too narrow, by our tests, and can be under half the real one."]}, "run_times": {"this_property": ["r²SCAN DFPT Raman tensors and χ⁽²⁾ with their ground state, 2 runs (8 atoms, 10×10×10 k-mesh for the field's response in a reduced basis): 72 min (5×5×5 k-mesh) and 85 min (4×4×4 k-mesh) on 16 vCPUs (Intel Xeon).", "r²SCAN+rVV10 finite-difference Γ-point phonons with their ground state (8 atoms, 200 k-points): 8.7 min on 16 vCPUs (Intel Xeon).", "r²SCAN DFPT permittivity and Born charges with their ground state (8 atoms, 200 k-points, 5,280-point k-mesh for the field's response in a reduced basis): 56 min on 32 vCPUs (Intel Xeon).", "Together these used 74 vCPU-hours."]}}